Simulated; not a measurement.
{"formula": "YGaO3", "space_group": "Pnma", "property": "lattice thermal conductivity", "of": {"temperature_K": 600}, "method": {"name": "the phonons' Boltzmann equation with three-phonon, four-phonon and isotope scattering, and wave-like tunnelling between branches, on forces from r²SCAN", "program": "The DFT code, phono3py 4.13 and FourPhonon 1.3, with our own scripts for the force constants", "known_error": "In our test of r²SCAN near 300 K on 7 crystals with such strongly damped phonons, it was typically a factor of 1.4 from the measured value, and mostly too low."}, "notes": ["The crystal is taken as perfectly ordered, and any mixing of its elements on one kind of site, as in a solid solution, would usually lower the conductivity, and greatly if their masses differ widely.", "The conductivity is a mean over directions, for the perfect lattice as it is at 0 K, whether or not that survives to this temperature.", "The force constants were fitted to the forces in 70 randomly displaced supercells, with Born charges found by perturbation theory with r²SCAN.", "The strongest bonds set the cubic forces' share, which says little of a loosely held atom.", "The carriers' medians are weighted by the heat that each mode carries, and that of the free path needn't be the product of the other two. These medians follow whichever modes still carry the heat, so more scattering can raise them.", "Branches are counted from the lowest at each wavevector.", "The phonons' mesh has 315 wavevectors, and a listed mode's share of the heat is that of all its equivalent wavevectors together. The modes nearest Γ also stand for the longer waves that the mesh misses, so their shares, and those of the lowest frequencies, depend on the mesh.", "Tunnelling between branches is in the conductivity, and is left out of the shares of the heat and of the medians. Tunnelling isn't calculated again for any figure in grains, with one isotope or without four-phonon scattering.", "The grains' walls are taken to scatter every phonon.", "Wavevectors q are in the reciprocal axes of the conventional cell.", "The remaining notes are on the crystal's structure and ground state.", "The gap in r²SCAN is typically 20 to 30% too narrow, by our tests."], "caution": "Some of these results are doubtful; see the notes after them.", "structure": {"cell": {"a": 5.535, "b": 7.547, "c": 5.256}, "sites": [["Y", "4c", 0.0671, 0.25, 0.4821], ["Ga", "4a", 0, 0, 0], ["O", "4c", 0.4651, 0.25, 0.6057], ["O", "8d", 0.197, 0.5543, 0.6952]], "relaxed_in": "r²SCAN", "starting_structure": "a calculated one from the Materials Cloud three-dimensional crystals database, as copied in the data set Massive Atomic Diversity"}, "values": {"conductivity_W_per_m_K": 3.8, "conductivity_by_axis_W_per_m_K": {"a": 3.5, "b": 4.0, "c": 3.9}, "isotopically_pure_conductivity_W_per_m_K": 3.8, "conductivity_in_100_nm_grains_W_per_m_K": 3.1, "lattice_thermal_diffusivity_mm2_per_s": 1.1, "isochoric_heat_capacity_MJ_per_m3_K": 3.53, "heat_carriers": {"median_free_path_nm": 17, "median_speed_km_per_s": 3.5, "median_lifetime_ps": 3.9, "percent_of_heat_capacity_that_carries_half_the_heat": 0.57}, "frequency_below_which_heat_is_carried_cm-1": {"50%": 77, "90%": 276}, "percent_of_heat_by_frequency_cm-1": {"0 to 50": 23, "50 to 100": 42, "100 to 150": 11, "150 to 200": 6, "200 to 250": 6, "250 to 300": 2, "300 to 350": 2, "350 to 400": 1, "400 to 450": 2, "over 450": 4}, "percent_of_heat_by_branch": {"1": 19, "2": 25, "3": 25, "4": 3, "5": 1, "6": 1, "7 to 60": 25}, "modes_that_carry_the_most_heat": [{"branch": 3, "at": "q = (0, 0, 1/9)", "equivalent_wavevectors": 2, "frequency_cm-1": 50, "speed_km_per_s": 7.0, "lifetime_ps": 20, "percent_of_heat": 6.0}, {"branch": 3, "at": "q = (1/7, 0, 0)", "equivalent_wavevectors": 2, "frequency_cm-1": 60, "speed_km_per_s": 6.7, "lifetime_ps": 9.4, "percent_of_heat": 3.3}, {"branch": 3, "at": "q = (0, 1/5, 1/9)", "equivalent_wavevectors": 4, "frequency_cm-1": 79, "speed_km_per_s": 6.6, "lifetime_ps": 5.5, "percent_of_heat": 3.1}, {"branch": 3, "at": "q = (1/7, 1/5, 0)", "equivalent_wavevectors": 4, "frequency_cm-1": 91, "speed_km_per_s": 6.9, "lifetime_ps": 4.2, "percent_of_heat": 2.7}, {"branch": 3, "at": "q = (0, 1/5, 0)", "equivalent_wavevectors": 2, "frequency_cm-1": 60, "speed_km_per_s": 6.5, "lifetime_ps": 7.0, "percent_of_heat": 2.5}, {"branch": 2, "at": "q = (1/7, 0, 0)", "equivalent_wavevectors": 2, "frequency_cm-1": 39, "speed_km_per_s": 4.4, "lifetime_ps": 16, "percent_of_heat": 2.5}, {"branch": 2, "at": "q = (1/7, 1/5, 1/9)", "equivalent_wavevectors": 8, "frequency_cm-1": 54, "speed_km_per_s": 3.6, "lifetime_ps": 8.2, "percent_of_heat": 2.5}, {"branch": 3, "at": "q = (1/7, 1/5, 1/9)", "equivalent_wavevectors": 8, "frequency_cm-1": 101, "speed_km_per_s": 6.3, "lifetime_ps": 2.7, "percent_of_heat": 2.4}], "heat_capacity_weighted_anharmonic_linewidth_percent_of_frequency": 5.2, "cubic_forces_at_classical_thermal_displacements_percent_of_harmonic": 20, "four_phonon_percent_of_heat_carrying_phonons_scattering": 10, "tunnelling_percent_of_conductivity": 23}, "ground_state": {"method": "r²SCAN", "program": "dft", "energy_above_hull_meV_per_atom": 31, "magnetic_order": "none"}, "notes_on_the_results": {"notes": ["The conductivity would be 9% higher without four-phonon scattering, and unchanged in the relaxation-time approximation.", "Our own correction for the longest sound waves, which phono3py's mesh samples poorly, gives 13% of the conductivity.", "At 600 K its phonons are strongly damped. Heat then also shifts their frequencies, which is left out, and can change the value by a third or more.", "A separate calculation of its harmonic spectrum, by frozen waves, found no imaginary mode at its own wavevectors."]}, "run_times": {"this_property": ["Drawing of randomly displaced supercells: 2 s on 4 vCPUs (Intel Xeon).", "r²SCAN single point, 68 runs: from 7 s (60 atoms, 2×2×2 k-mesh) to 74 s (100 atoms, 6 k-points) on 16 vCPUs, summing to 29 min.", "r²SCAN single point, 6 runs (60 atoms, 6 k-points): 18 to 19 s each on 4 vCPUs (AMD EPYC), summing to 1.8 min.", "r²SCAN DFPT permittivity and Born charges with their ground state (20 atoms, 54 k-points, 96-point k-mesh for the field's response in a reduced basis): 1.7 min on 16 vCPUs (AMD EPYC).", "phono3py and FourPhonon, phonon Boltzmann transport with three-phonon scattering and randomly sampled four-phonon processes, after a fit of force constants to given forces (20 atoms, 315 three-phonon q-points): 6.9 min on 16 vCPUs (AMD EPYC).", "Together these used 10 vCPU-hours."]}}